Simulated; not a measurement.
{"formula": "TaRuP", "space_group": "Pnma", "property": "surface energy and work function", "of": {"face": "(1 0 0)", "termination": "P, with Ru at 0.77 Å beneath it as cut"}, "method": {"name": "r²SCAN on a slab", "program": "dft", "known_error": "In our r²SCAN tests, work functions were 0.2 eV too low on average and up to 0.7 (37 faces of 16 crystals), and five elements' mean surface energies within 21% of measurement; compounds' are untested."}, "notes": ["The surface stress is rough: in our test on one face of a metal, it went from 0.8 to 1.9 N/m with the mesh and the thickness.", "The cut isn't flat, but goes round some atoms.", "The cut breaks 22.6 Ru–P (2.36 to 2.42 Å), 22.6 Ta–Ru (2.89 to 2.92 Å), 15.1 Ta–P (2.70 Å) and 7.5 Ta–Ta (3.34 Å) bonds per nm², for the two new faces together.", "The slab is bare and stoichiometric. A learned potential (PET-OMat) chose its cut and starting positions, from which r²SCAN relaxed it. A reconstruction may have been missed, and no other thickness was tried.", "The values leave out spin–orbit coupling."], "structure": {"cell": {"a": 6.301, "b": 3.71, "c": 7.162}, "sites": [["Ta", "4c", 0.0244, 0.25, 0.1718], ["Ru", "4c", 0.1451, 0.25, 0.5636], ["P", "4c", 0.2677, 0.25, 0.8753]], "relaxed_in": "r²SCAN", "starting_structure": "a calculated one from the Materials Project", "slab": {"atoms": 24, "thickness_A": 12.6, "surface_cell": {"a": 3.71, "b": 7.16, "gamma": 90.0}}}, "values": {"surface_energy_J_per_m2": 2.51, "work_function_eV": 4.83, "tensile_surface_stress_averaged_over_directions_N_per_m": 1.4, "outer_atoms_move_out_from_slab_middle_A": {"P": -0.23}}, "ground_state": {"method": "r²SCAN", "program": "dft", "energy_above_hull_meV_per_atom": 0, "magnetic_order": "none"}, "run_times": {"this_property": ["The learned potential PET-OMat, first guess at the structure, which DFT may not use (12 atoms): 9 s on 4 vCPUs (AMD EPYC).", "The learned potential PET-OMat, screening and relaxations of candidate slabs, 3 runs (at most 112 atoms): from 42 s (1 face) to 4.0 min (13 faces) on 16 vCPUs (AMD EPYC), summing to 5.6 min.", "r²SCAN relaxation in a fixed cell, 3 runs (cell with vacuum): from 25 s (24 atoms, 60 k-points, 6 steps) to 2.1 min (60 atoms, 24 k-points, 7 steps) on 16 vCPUs (AMD EPYC), summing to 3.4 min.", "r²SCAN single point, 6 runs: from 15 s (12 atoms, 1,320 k-points) to 68 s (60 atoms, 48 k-points, cell with vacuum) on 16 vCPUs (AMD EPYC), summing to 3.5 min.", "Together these used 3.4 vCPU-hours.", "These runs were for 3 cuts of its faces together."]}}